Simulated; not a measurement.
{"formula": "Cu5O4(PO4)2", "space_group": "P2_1/c", "property": "vacancy", "of": {"defect": "Cu vacancy", "charge": 0}, "method": {"name": "r²SCAN supercell, relaxed in a fixed cell", "program": "dft", "known_error": "In 25 pure metals the vacancy's energy was 0.3 eV from the measured one on average and up to 1.1 eV off; no alloy or metallic compound was checked, and of magnetic compounds only two oxides, whose O vacancies were 0.3 and 0.9 eV too high."}, "notes": ["An element's sites are numbered in the order in which the structure lists them.", "The remaining notes are on the crystal's structure and ground state.", "Without a U, r²SCAN can turn an insulating oxide or halide with moments into a metal.", "r²SCAN can give a metal moments that are too large, or that the real one lacks, and can choose the wrong order."], "caution": "Some of these results are doubtful; see the notes after them.", "structure": {"cell": {"a": 4.548, "b": 10.19, "c": 8.76, "beta": 92.48}, "sites": [["Cu", "2a", 0, 0, 0], ["Cu", "4e", 0.0308, 0.2367, 0.3665], ["Cu", "4e", 0.0492, 0.5693, 0.864], ["P", "4e", 0.4858, 0.6937, 0.3885], ["O", "4e", 0.135, 0.0868, 0.8299], ["O", "4e", 0.1427, 0.578, 0.0729], ["O", "4e", 0.262, 0.7161, 0.7921], ["O", "4e", 0.3022, 0.6184, 0.5026], ["O", "4e", 0.3295, 0.2051, 0.518], ["O", "4e", 0.3258, 0.1133, 0.2118]], "relaxed_in": "r²SCAN", "starting_structure": "a calculated one from the Materials Project"}, "values": {"formation_energy_with_its_atom_put_in_its_element_eV": null, "element_as": null, "change_of_net_moment_muB": null}, "ground_state": {"method": "r²SCAN", "program": "dft", "energy_above_hull_meV_per_atom": 111, "magnetic_order": "ferromagnetic", "kind_of_order_is_decided_in_this_method": false}, "notes_on_the_results": {"notes": ["Those differ slightly, which adds to the error of any difference between the runs, and can by itself fail a check.", "Another defect let the crystal relax to a form that is 4 meV per atom lower, so the crystal may be unstable, though in a metal so small a gain may come from the sampling of k-points.", "Its energy isn't settled. The supercell's run with the atom put back didn't finish, so it isn't known how much the crystal itself gains by distorting. It changes the moments of atoms over 5.0 Å away by up to 0.8 μB, so the supercell has left the crystal's magnetic state. In a supercell of 76 atoms that repeats every 9.1 Å, the calculation gave 3.26 eV for the vacancy on Cu3, against fcc Cu (space group Fm-3m). The cell's net moment changed by +1.81 μB. A lone vacancy's energy in this crystal may be very different, so nothing here counts as a value. A learned potential (PET-OMat) gave DFT its first guess.", "The remaining notes are on the crystal's structure and ground state.", "Another structure of this formula, one from the Materials Project in space group P-1, lies 19 meV per atom below the crystal.", "The magnetic order is undecided, since the lowest states are too close to rank with confidence."]}, "run_times": {"this_property": ["The learned potential PET-OMat, relaxations of a supercell with a vacancy (75 atoms, 3 defect positions): 2.9 min on 16 vCPUs (AMD EPYC).", "r²SCAN relaxation in a fixed cell, 6 runs (75 atoms, 3×3×3 k-mesh, spin-polarised): from 2.3 min (7 steps) to 37 min (16 steps) on 16 vCPUs, summing to 91 min.", "r²SCAN relaxation in a fixed cell (75 atoms, 3×3×3 k-mesh, spin-polarised, 19 steps): 1.9 h on 16 vCPUs (Intel Xeon).", "r²SCAN single point, 7 runs (spin-polarised): from 24 s (38 atoms, 54 k-points) to 19 min (75 atoms, 180 k-points) on 16 vCPUs, summing to 43 min.", "r²SCAN relaxation in a fixed cell, with its SCF unconverged, 2 runs (3×3×3 k-mesh, spin-polarised): 41 min (75 atoms, 4 steps) and 2.2 h (76 atoms, 8 steps) on 16 vCPUs.", "r²SCAN relaxation in a fixed cell, unfinished, 2 runs (3×3×3 k-mesh, spin-polarised): 6.3 h (75 atoms) and 6.3 h (76 atoms) on 32 vCPUs (Intel Xeon).", "Together these used 512 vCPU-hours.", "Its runs, timed or not, include those on the perfect crystal, but not any shared ones behind its element's energy."]}}